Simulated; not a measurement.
{"material": "amorphous Ta₈₉Si₁₁ oxide", "family": "optical oxide films and glasses", "design": {"base": "Ta", "second": "Si", "second_percent": 11, "third": null, "third_percent": 0, "fourth": null, "fourth_percent": 0}, "nominal_atomic_percent": {"O": 70.97, "Si": 3.19, "Ta": 25.83}, "method": "One cell of this glass, which learned potentials quenched from the melt and DFT then relaxed. One cell's values scatter about the glass's. Springs kept the hot anions from pairing. So fast a quench leaves more disorder than a real glass has, and the composition may really crystallise or unmix. VASP then calculated the cells in r²SCAN+rVV10 at one k-point, without spin. A cell counts as relaxed if no force is over 0.15 eV/Å. A learned potential proposes how the ions follow a strain or a field, and directions in which it slides are pinned. That can leave one cell's modulus a fifth too high. The moduli are Voigt's averages, an upper bound. Neighbours are counted within 1.32 times the cation's usual distance to its three nearest anions, and their means are over the cations. The mean bond length averages each kind of bond's median. The formation energy is from the elements' crystals and molecules, whose runs had their own cutoff and k-meshes, with no correction. The electrons' responses are plain r²SCAN's. The spectrum is of independent electrons on a finer mesh, with the empty bands raised by HSE06's shift. Tauc's line is fitted where α is 30,000 to 200,000 per cm, and no gap is given where it ends well below the cells' lowest transitions. The index is at 633 nm, from ε∞ in a finite field, with that spectrum's dispersion.", "check_against_measurements": {"summary": "Against measurements on dense films and bulk glasses of oxides and oxynitrides, this method's mean error, and its root-mean-square error in a change, were: density 1% low and 5% (45 cases); Young's modulus 18% low and 21% (29 cases); index 1% high and 3% (34 cases); dielectric constant κ 3% low and 37% (76 cases); Tauc gap 13% low and 23% (31 cases, and 1 with no value). Over amorphous materials of all sorts, they were 1% high and 2% for 50 bond lengths, and 1% high and 13% for 53 coordination numbers. No formation energy or thermal conductivity was compared.", "properties": {"density": {"bar": "met", "least_change_taken_as_resolved": "12%"}, "Young's modulus": {"bar": "missed, with an error in a change of 21% (23% among films), against a bar of 11% and 64% for predicting no change", "least_change_taken_as_resolved": "26%"}, "refractive index": {"bar": "missed, with an error in a change of 4.1% among films, against a bar of 3.5% and 19% for predicting no change", "least_change_taken_as_resolved": "7%"}, "dielectric constant κ": {"bar": "missed, with an error in a change of 37% (45% among films), against a bar of 15% and 90% for predicting no change", "least_change_taken_as_resolved": "57%"}, "Tauc gap": {"bar": "missed, with an error in a change of 23%, against a bar of 9% and 39% for predicting no change", "least_change_taken_as_resolved": "26%"}, "mean bond length": {"bar": "missed, with an error in a change of 2.7% among films, against a bar of 2% and 22% for predicting no change", "least_change_taken_as_resolved": "4%"}, "mean coordination number": {"bar": "missed, with an error in a change of 13% (15% among films), against a bar of 10% and 69% for predicting no change", "least_change_taken_as_resolved": "17%"}}}, "atoms_in_the_cell": {"O": 71, "Si": 3, "Ta": 26}, "density_g_per_cm3": 6.973, "youngs_modulus_gpa": 97.397, "mean_coordination": 5.552, "mean_bond_length_angstrom": 1.941, "formation_energy_ev_per_atom": -3.02, "static_dielectric_constant": 16.12, "refractive_index": 2.039, "tauc_gap_ev": 4.751, "bulk_modulus_gpa": 66.491, "shear_modulus_gpa": 38.777, "electronic_dielectric_constant": 3.991, "hse06_gap_between_levels_at_gamma_ev": 4.726, "failures": [], "structure_from_the_learned_potential": {"cubic_cell_side_angstrom": 11.319, "positions_angstrom": {"O": [[9.692, 8.455, 10.81], [3.122, 6.701, 9.25], [1.074, 7.121, 10.398], [10.092, 1.717, 7.821], [4.494, 0.258, 8.604], [0.387, 7.391, 3.493], [2.163, 10.972, 10.66], [8.676, 10.876, 0.917], [0.078, 4.203, 8.813], [2.127, 6.745, 1.473], [7.234, 9.104, 10.312], [3.791, 6.12, 5.661], [1.601, 6.226, 7.097], [1.33, 10.402, 4.555], [6.561, 3.353, 4.482], [4.618, 10.387, 0.033], [10.14, 7.08, 5.877], [5.754, 3.816, 8.756], [10.564, 4.923, 3.651], [4.105, 3.572, 6.022], [4.038, 10.404, 3.716], [2.444, 9.253, 8.567], [10.851, 11.002, 10.641], [6.583, 10.245, 7.841], [0.657, 8.722, 6.96], [6.666, 5.001, 6.838], [0.818, 1.765, 9.687], [5.538, 7.818, 6.732], [6.098, 0.204, 2.664], [8.192, 0.254, 9.44], [11.143, 0.654, 1.723], [9.194, 11.11, 3.569], [4.433, 7.491, 0.286], [6.994, 4.324, 10.795], [9.603, 3.377, 5.485], [9.057, 8.425, 3.614], [3.494, 2.628, 10.16], [8.759, 3.456, 9.256], [0.922, 9.108, 1.47], [2.614, 3.936, 7.968], [4.884, 8.859, 9.394], [3.114, 0.261, 5.896], [10.754, 6.948, 1.206], [10.53, 4.766, 11.256], [5.492, 2.736, 1.248], [4.181, 1.843, 3.75], [3.222, 8.682, 5.97], [7.847, 2.137, 2.905], [5.095, 8.002, 4.206], [0.525, 3.681, 6.412], [8.482, 4.413, 1.822], [9.516, 9.743, 5.835], [1.021, 11.308, 7.505], [10.204, 2.57, 3.17], [10.817, 7.271, 8.649], [8.714, 5.972, 10.111], [10.059, 10.053, 8.517], [6.399, 6.625, 9.111], [8.295, 5.716, 4.155], [8.964, 5.17, 7.573], [6.306, 8.936, 1.832], [2.348, 0.204, 2.089], [1.849, 4.637, 10.893], [8.275, 8.047, 7.796], [9.136, 2.149, 0.498], [4.345, 4.915, 11.242], [7.138, 9.915, 4.669], [1.295, 1.873, 4.216], [6.05, 1.561, 10.193], [1.76, 4.515, 4.481], [6.634, 1.85, 7.121]], "Si": [[4.381, 7.61, 5.604], [8.756, 9.818, 4.412], [0.771, 7.508, 1.926]], "Ta": [[2.729, 0.593, 4.017], [8.882, 3.916, 11.268], [1.81, 3.383, 9.538], [1.958, 10.079, 6.223], [11.097, 0.471, 8.747], [2.511, 4.781, 6.205], [7.392, 5.032, 8.817], [9.019, 10.184, 10.553], [6.457, 8.35, 8.242], [3.631, 10.342, 9.617], [9.946, 6.799, 4.11], [2.981, 6.214, 11.122], [0.172, 3.383, 4.538], [1.523, 7.488, 8.484], [5.871, 2.006, 2.874], [5.91, 3.455, 6.298], [1.091, 10.863, 0.906], [10.41, 6.678, 10.631], [9.35, 1.034, 2.113], [8.662, 3.922, 3.644], [5.701, 9.67, 3.466], [5.229, 3.299, 10.601], [10.01, 8.554, 7.259], [10.099, 3.692, 7.596], [6.531, 0.67, 8.601], [5.646, 8.851, 0.064]]}}, "structure_relaxed_by_dft": {"cubic_cell_side_angstrom": 11.216, "positions_angstrom": {"O": [[9.636, 8.287, 10.84], [3.151, 6.66, 9.176], [1.113, 7.054, 10.355], [9.907, 1.746, 7.547], [4.633, 0.299, 8.467], [0.477, 7.4, 3.525], [2.198, 11.017, 10.536], [8.595, 10.728, 0.976], [0.048, 4.217, 8.735], [2.171, 6.622, 1.515], [7.211, 9.061, 10.186], [3.768, 6.024, 5.61], [1.606, 6.163, 7.062], [1.266, 10.325, 4.502], [6.481, 3.367, 4.457], [4.596, 10.328, 0.045], [10.066, 6.972, 5.762], [5.701, 3.692, 8.592], [10.457, 4.928, 3.532], [4.033, 3.467, 5.991], [4.005, 10.319, 3.745], [2.444, 9.25, 8.475], [10.794, 10.812, 10.57], [6.712, 10.164, 7.805], [0.637, 8.583, 6.935], [6.519, 5.066, 6.778], [0.603, 1.733, 9.57], [5.426, 7.806, 6.662], [6.051, 0.224, 2.707], [8.45, 0.345, 9.314], [11.05, 0.652, 1.696], [9.111, 11.118, 3.647], [4.389, 7.431, 0.311], [6.875, 4.28, 10.648], [9.487, 3.429, 5.383], [9.015, 8.458, 3.545], [3.433, 2.497, 10.059], [8.639, 3.404, 9.11], [1.0, 9.002, 1.404], [2.568, 3.859, 7.923], [4.853, 8.832, 9.303], [3.025, 0.278, 5.918], [10.703, 6.809, 1.3], [10.459, 4.637, 11.208], [5.383, 2.67, 1.211], [4.113, 1.847, 3.764], [3.102, 8.578, 5.881], [7.76, 2.162, 2.86], [5.022, 7.897, 4.129], [0.521, 3.694, 6.326], [8.324, 4.406, 1.748], [9.442, 9.658, 5.857], [0.767, 11.159, 7.427], [10.096, 2.603, 3.077], [10.735, 7.131, 8.618], [8.652, 5.875, 10.05], [9.914, 9.778, 8.525], [6.298, 6.596, 9.121], [8.19, 5.758, 4.031], [8.842, 5.168, 7.478], [6.293, 8.868, 1.811], [2.357, 0.231, 2.068], [1.823, 4.539, 10.809], [8.156, 7.804, 7.657], [9.0, 2.092, 0.459], [4.324, 4.809, 11.106], [7.067, 9.822, 4.701], [1.243, 1.86, 4.167], [6.156, 1.496, 10.122], [1.76, 4.501, 4.38], [6.712, 1.83, 6.982]], "Si": [[4.285, 7.54, 5.522], [8.689, 9.788, 4.435], [0.845, 7.437, 1.951]], "Ta": [[2.671, 0.571, 3.988], [8.758, 3.862, 11.144], [1.714, 3.291, 9.455], [1.864, 10.01, 6.201], [10.708, 0.458, 8.646], [2.467, 4.706, 6.148], [7.288, 5.014, 8.719], [8.976, 9.993, 10.526], [6.395, 8.275, 8.149], [3.66, 10.368, 9.499], [9.876, 6.799, 3.97], [2.98, 6.12, 11.031], [0.166, 3.401, 4.433], [1.54, 7.443, 8.428], [5.788, 2.029, 2.886], [5.836, 3.45, 6.314], [1.11, 10.776, 0.855], [10.378, 6.524, 10.589], [9.26, 1.033, 2.103], [8.541, 3.94, 3.589], [5.668, 9.58, 3.454], [5.162, 3.169, 10.495], [9.903, 8.355, 7.198], [9.985, 3.69, 7.474], [6.695, 0.709, 8.5], [5.607, 8.772, 0.056]]}}, "run_times": ["melt and quench on the learned potential PET-MAD-S 1.6, 5 runs (100 atoms): 4,510 to 5,148 s each on 4 vCPUs (AMD EPYC, Intel Xeon).", "r²SCAN+rVV10 relaxation in VASP, 6 runs (100 to 103 atoms): 278 to 1,186 s each on 16 vCPUs (AMD EPYC, Intel Xeon).", "r²SCAN response to a field in VASP, 4 runs (100 to 103 atoms): 1,064 to 2,287 s each on 16 vCPUs (AMD EPYC, Intel Xeon).", "r²SCAN response to a field in VASP (again, by damped steps, as the Born charges had missed their sum rule), 3 runs (100 atoms): 3,144 to 5,110 s each on 16 vCPUs (AMD EPYC).", "r²SCAN+rVV10 force constants in VASP, 4 runs (100 to 103 atoms): 480 to 1,070 s each on 16 vCPUs (AMD EPYC, Intel Xeon).", "r²SCAN+rVV10 elastic constants in VASP, 6 runs (100 to 103 atoms): 805 to 1,182 s each on 16 vCPUs (AMD EPYC, Intel Xeon).", "HSE06 levels in VASP, 4 runs (100 to 103 atoms): 197 to 302 s each on 16 vCPUs (AMD EPYC, Intel Xeon).", "r²SCAN optical spectrum in VASP, 4 runs (100 to 103 atoms): 574 to 918 s each on 16 vCPUs (AMD EPYC, Intel Xeon).", "melt and quench on the learned potential PET-MAD-S 1.6 (with VASP's single points, to correct its pressure) (103 atoms): 8,124 s on 4 vCPUs (AMD EPYC)."]}